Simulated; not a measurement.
{"formula": "CoMnO4", "space_group": "P2/m", "property": "refractive index and optical absorption", "method": {"name": "r²SCAN+U+rVV10 by independent particles, moved to HSE06's gap, without excitons, local fields, phonons or spin–orbit coupling", "program": "dft", "known_error": "We have no test on magnets, and in our tests on 54 other crystals with direct gaps over 1.2 eV, it missed the refractive index measured below the gap by 3% on average."}, "notes": ["In a magnet one shift for all transitions is crude, and those within an ion's own shell, which colour many such crystals, are missing. Local fields would lower the index and the absorption most for light polarised perpendicular to its layers. In our tests on four layered semiconductors, that index less the one within the layers was 0.2 to 0.6 too high, so a large birefringence may be half the real one, and a small one many times too small or of the wrong sign.", "The onsets share the error of HSE06's gap. In our tests on 44 magnetic insulators of 3d metals, HSE06 missed the measured gap, mostly an edge of absorption, by 0.7 eV on average, and was usually too wide.", "Coordinates of k are in the reciprocal axes of the conventional cell.", "The remaining notes are on the crystal's structure and ground state.", "In our tests on oxides, the gap in r²SCAN with a U missed measured ones by 0.5 eV on average, and was about as often too wide as too narrow.", "r²SCAN+U+rVV10 can choose the wrong magnetic order, or give one to a crystal that really has none."], "caution": "The crystal's structure or ground state is in some doubt; see the notes after the results.", "structure": {"cell": {"a": 4.897, "b": 2.846, "c": 4.687, "beta": 110.27}, "sites": [["Co", "1a", 0, 0, 0], ["Mn", "1e", 0.5, 0.5, 0], ["O", "2m", 0.2595, 0, 0.7855], ["O", "2n", 0.2342, 0.5, 0.2134]], "relaxed_in": "r²SCAN+U+rVV10 (U = 2.3 eV on Co and 1.7 eV on Mn)", "starting_structure": "a calculated one from the Alexandria database"}, "values": {"refractive_index_at_long_wavelengths": 2.65, "electronic_permittivity": 7.01, "refractive_index_at_589_nm": 2.89, "refractive_index_at_589_nm_by_polarisation": {"perpendicular to the ab plane": 2.42, "along a": 3.1, "along b": 3.11}, "birefringence_at_long_wavelengths": 0.581, "birefringence_at_589_nm": 0.69, "abbe_number": null, "onset_of_direct_absorption_at_1_per_μm_eV": 2.71, "onset_above_band_gap_eV": 0.29, "onset_of_direct_absorption_at_10_per_μm_eV": 3.09, "direct_absorption_at_589_nm_per_μm": 0, "efficiency_of_an_ideal_solar_cell_0.5_μm_thick_by_direct_absorption_percent": 7.8}, "ground_state": {"method": "r²SCAN+U+rVV10", "program": "dft", "energy_above_hull_meV_per_atom": 146, "magnetic_order": "ferromagnetic", "kind_of_order_is_decided_in_this_method": false}, "notes_on_the_results": {"notes": ["Every transition is moved up by 1.12 eV, which makes the least direct gap 2.62 eV, as in HSE06. The band gap in HSE06 is 2.42 eV, and without a phonon or the flip of a spin nothing is absorbed between the two.", "The transition across r²SCAN+U+rVV10's least direct gap, at the zone-boundary point k = (0.5, 0, −0.5), is weak: its Kane energy 2|p|²/m is 0.33 eV, as a mean over polarisations. The first transition at that point whose mean Kane energy is 1 eV or more lies 0.72 eV higher.", "Some polarisation reaches 1 per μm at 2.62 eV, and at 2.85 eV all of them do, a spread of 0.23 eV. The first polarisation lies at 43° from c and the last along b, 90° apart.", "Up to 10 eV, the mean ε₂, smoothed by 0.1 eV, has peaks of 12 at 4.7 eV and 7.7 at 6.5 eV.", "The mean index rises by 0.2600 from 656 to 486 nm, for an Abbe number of 7.3, which doesn't count, since the crystal absorbs at or near those wavelengths.", "Sunlight (AM1.5G) offers 7.2 mA/cm² above the band gap of 2.42 eV, of which a film 500 nm thick on a mirror, with no reflection at its front, absorbs 4.0 by direct transitions. With only the radiative loss of a perfect absorber with that gap, a film's efficiency would be 7.8%.", "The remaining notes are on the crystal's structure and ground state.", "Another structure of this formula, one from the Materials Project in space group Cmmm, lies 53 meV per atom below the crystal.", "The magnetic order is undecided, since the lowest states are too close to rank with confidence.", "The gap depends on the order: in r²SCAN+U+rVV10 and on the same k-points, another state, with opposed spins and no net moment, has a gap that is 0.28 eV wider."]}, "run_times": {"this_property": ["HSE06 single point with band energies (6 atoms, 120 k-points, bands at 6 k-points, spin-polarised): 18 s on 16 vCPUs (AMD EPYC).", "r²SCAN+U+rVV10 single point with independent-particle optics (6 atoms, 640 k-points, 56 bands, k·p interpolation between the k-points, spin-polarised): 21 s on 16 vCPUs (AMD EPYC).", "r²SCAN+U+rVV10 single point with independent-particle optics (6 atoms, 640 k-points, 1 k-point for the optics, 19 empty bands, spin-polarised): 29 s on 16 vCPUs (AMD EPYC).", "Together these used 18 vCPU-minutes."]}}